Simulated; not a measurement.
{"formula": "In3Se", "space_group": "Imma", "property": "orbital make-up of the electronic states", "method": {"name": "r²SCAN+rVV10, with Löwdin's projections of the states", "program": "our DFT code", "known_error": "In our tests on 61 crystals, our DFT code and VASP agreed within 0.05 eV on a centre and 1 point on a share nine times in ten, but another choice of orbitals often changes a share by 10 to 60% of itself, and typically moves a centre by 0.1 eV, or by 0.3 for an early metal's d and 0.7 for a metal's p."}, "notes": ["Our DFT code projects the states on free atoms' orbitals, made orthogonal by Löwdin's method, and our own script averages over energy, so counts and shares are approximate.", "A shell's centre is the mean energy of the middle 80% of its filled states, over all its element's atoms, and its marks are the means around their 10% and 90% points. Its count includes its share of the bonds, so a formally empty shell has one too.", "Energies are from the Fermi level, and states are counted down to −17 eV. A shell may have gaps between its marks, so its centre is a mean and needn't be a level. Weight in a distant band can pull a mark far out, and the centre too.", "Densities of states are of both spins, and are converged to about 5%, except beside narrow peaks and in dips. Those at the Fermi level are averaged over about 0.1 eV, so beside a steep edge they take in its tail.", "The rest of the states lies in shells that aren't named, such as most elements' outer s, or in no orbital, as between the atoms.", "These states are calculated without spin–orbit coupling, which would split In 5p and Se 4p."], "structure": {"cell": {"a": 7.835, "b": 8.757, "c": 6.163}, "sites": [["In", "4e", 0, 0.25, 0.1534], ["In", "8g", 0.25, 0.5119, 0.25], ["Se", "4e", 0, 0.25, 0.6933]], "relaxed_in": "r²SCAN+rVV10", "starting_structure": "a calculated one from the Alexandria database"}, "values": {"filled_shells": {"In 5s": {"electrons_per_atom": 1.3, "centre_eV": -5.0, "lower_mark_eV": -7.9, "upper_mark_eV": -1.3}, "In 5p": {"electrons_per_atom": 1.7, "centre_eV": null, "lower_mark_eV": null, "upper_mark_eV": -0.5}, "Se 4p": {"electrons_per_atom": 4.4, "centre_eV": -3.55, "lower_mark_eV": -6.4, "upper_mark_eV": -1.5}}, "states_at_the_fermi_level_per_eV_per_atom": 0.39, "mean_states_per_eV_per_atom_in_ranges_from_the_fermi_level": {"−1.5 to 0 eV": 0.36, "−0.3 to 0 eV": 0.47, "0 to 0.3 eV": 0.33, "0 to 1.5 eV": 0.38}, "shares_at_the_fermi_level_percent": {"In 5p": 68, "In 5s": 16, "Se 4p": 11, "the rest": 5}, "states_at_the_fermi_level_per_eV_per_atom_of_its_element": {"In 5s": 0.085, "In 5p": 0.35, "Se 4p": 0.17}}, "ground_state": {"method": "r²SCAN+rVV10", "program": "our DFT code", "energy_above_hull_meV_per_atom": 72, "magnetic_order": "none"}, "notes_on_the_results": {"notes": ["Part of In 5p lies far down, among the s bands, which pull its lower mark down to −10.0 eV, and can pull its centre too, which comes out at −3.70 eV, so neither is given as a value.", "Within 1.5 eV of the Fermi level the density of states, per eV and atom and averaged over about 0.1 eV, is highest (0.48) at −0.20 eV. Within 1.5 eV of the Fermi level it is lowest (0.22) at −0.50 eV."]}, "run_times": {"this_property": ["Our DFT code, r²SCAN+rVV10 single point with density of states (8 atoms, 7×7×7 k-mesh, 13×13×13 k-mesh for the density of states): 23 s on 16 vCPUs (AMD EPYC)."]}}